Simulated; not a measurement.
{"formula": "SnTa2O6", "space_group": "C2/c", "property": "point defect", "of": {"defect": "interstitial Sn"}, "method": {"name": "r²SCAN supercell at one k-point, searched from several starting structures in PBEsol, relaxed in VASP, given its energies by single points in our DFT code, corrected for its size, and set against HSE06's band edges", "program": "VASP 6.6.1 for the supercells' structures, with our DFT code for their energies, our DFT code for the band edges and the permittivity, and pydefect 0.10.1 for the correction", "known_error": "This sort of defect wasn't checked systematically, but donors' levels deeper than 0.1 eV were 0.4 eV from measured ones on average, and anion vacancies' 0.6 eV; formation energies were 0.5 eV off for Schottky and Frenkel pairs, nearly all in halides, and a like calculation of neutral oxygen vacancies was 0.8 eV off. All those tests but the oxygen vacancies' had VASP's energies for the supercells, and not our DFT code's. The cells weren't relaxed again in our DFT code, which would usually change the energies only slightly. A capture's relaxation and emission peak are more sensitive to that."}, "notes": ["Charges from +4 to 0 were calculated, in a supercell of 72 atoms whose images lie 10.4 Å apart. There, at one mean-value k-point, away from Γ, VASP relaxed 19 defect structures with PBEsol, and then, with r²SCAN, the best at each charge that the defect held. A relaxation stops, often at its first step in the second functional, once it is predicted to gain under 4 meV more in the first or 8 meV in the second, and that gain is counted. One that runs out of steps may have up to 50 meV left. The size correction (after Kumagai and Oba) uses a static permittivity of 21 to 123 by axis.", "The remaining notes are on the crystal's structure and ground state.", "The gap in r²SCAN is typically 20 to 30% too narrow, by our tests."], "caution": "Some of these results are doubtful; see the notes after them.", "values": {"host_band_gap_eV": 3.03, "stable_charges": [4, 3, 2, 1], "further_charges_may_be_stable": true, "transition_levels": [{"charges": "+4/+3", "above_valence_band_eV": 1.46, "below_conduction_band_eV": 1.57}, {"charges": "+3/+2", "above_valence_band_eV": 1.46, "below_conduction_band_eV": 1.57}, {"charges": "+2/+1", "above_valence_band_eV": null, "below_conduction_band_eV": null}], "formation_energy_with_fermi_level_at_valence_band_top_eV": {"+4": -3.55, "+3": -2.09, "+2": -0.62, "+1": null}, "formation_energy_with_fermi_level_in_mid_gap_eV": 2.41, "growth_for_these_energies": {"favours_the_defect": "most", "chemical_potentials_from_elements_at_0_K_eV": {"Sn": 0.0}, "in_equilibrium_with": ["elemental Sn"]}, "opposite_growth": {"chemical_potentials_from_elements_at_0_K_eV": {"Sn": -0.51}, "in_equilibrium_with": ["solid SnO₂ from the Materials Project", "solid Ta₂O₅ (structure by analogy)"], "adds_to_formation_energy_eV": 0.5}, "unpaired_electrons": {"+4": 0, "+3": 1, "+2": 0}, "capture_of_a_carrier": {"charge_before": 3, "captures": "electron", "zero_phonon_line_eV": 1.57, "relaxation_energy_eV": 0.44, "mean_phonon_energy_meV": 61, "huang_rhys_factor": null, "classical_barrier_to_nonradiative_capture_eV": null, "emission_peak_if_radiative_eV": 1.13, "emission_width_at_300_K_eV": 0.42}}, "structure": {"cell": {"a": 17.264, "b": 4.87, "c": 5.556, "beta": 91.38}, "sites": [["Sn", "4e", 0, 0.2289, 0.25], ["Ta", "8f", 0.1699, 0.2434, 0.6635], ["O", "8f", 0.073, 0.08, 0.5945], ["O", "8f", 0.1442, 0.4594, 0.928], ["O", "8f", 0.2188, 0.062, 0.3515]], "relaxed_in": "r²SCAN", "starting_structure": "a calculated one from the Materials Project"}, "ground_state": {"method": "r²SCAN", "program": "our DFT code", "energy_above_hull_meV_per_atom": 0, "magnetic_order": "none"}, "notes_on_the_results": {"notes": ["Aligned by the mean electrostatic potential, HSE06's valence-band top lies 0.29 eV below r²SCAN's, and its conduction-band bottom 0.33 eV above r²SCAN's, whose gap is 2.42 eV with the supercell's settings. These values leave out spin–orbit coupling, which narrows the ground state's gap by 0.05 eV. Unless it is said below, a deep level stays put while those edges move, so its depth changes by that edge's shift.", "The formation energies and levels are from single points in our DFT code with r²SCAN, at the same k-point, on the structures that VASP relaxed: the perfect cell's and the defect's at charges of +4, +3, +2 and 0. The elements' energies are our DFT code's too, as the chemical potentials are. The structures, the spins, the orbitals that decide which states count, the band masses and the relaxation that follows a capture are VASP's. So are r²SCAN's own gap and band edges above, and the energy by which the perfect crystal traps a carrier, which therefore compares only roughly with the energies here.", "The level (+2/+1) isn't settled: at a charge of +1, its electron might trap itself in so polar a crystal, and no distortion that would trap it was calculated. It isn't known whether the defect can turn negative.", "At a charge of +2, it has 3 O at 2.13 to 2.33 Å, and one Sn atom has moved 1.5 Å away from it. At a charge of +3, with one unpaired electron and 56% of the atoms' spin on four Sn, it has 3 O at 2.09 to 2.26 Å, and one Sn atom has moved 1.5 Å away from it. At a charge of +4, it has 4 O at 2.07 to 2.22 Å, and one Sn atom has moved 1.3 Å away from it.", "At a charge of 0 it or the atoms near it can rearrange, but the best such structure that was found misses being stable by 0.13 eV where it comes nearest: it has 4 O at 2.17 to 2.48 Å, and one Sn atom has moved 1.4 Å away from it.", "At a charge of +3 the defect can capture an electron from the conduction-band bottom, which frees 1.57 eV. The atoms then move, by 1.9 amu^½ Å in mass-weighted distance, and give 0.44 eV to phonons, so the emission peaks at 1.13 eV. Of that relaxation, 0.23 eV is the correction for the cell's size, mostly for the ions' polarisation beyond it. The motion and its forces are only those within the cell. By the forces that set off that motion, the phonons' mean energy is 61 meV. That makes the band 0.39 eV wide at half its height in the cold, and 0.42 eV at 300 K. The classical barrier to capture and the Huang–Rhys factor are too sensitive to the small forces that were left on the initial structure to be given. Any error in HSE06's gap passes into these energies. Stiff modes rule the phonons' mean energy, so a Huang–Rhys factor made from it would be a lower bound. The electron is taken from its band's edge, though by this method it first traps itself in this crystal, by perhaps 0.19 eV, which would lower the zero-phonon line by as much. In our tests in GaN, this method's emission peaks were 0.15 to 0.9 eV too low.", "These further numbers aren't settled. With a calculated band mass of 1.8 free-electron masses, a hydrogen-like model would bind the electron at a charge of +1 by roughly 0.051 eV.", "Whether a charge more negative than +1 is stable isn't known, since that turns on an energy that this method can't give.", "These numbers aren't settled, and are only for information. With the Fermi level at the valence-band top, the formation energy came out at 2.36 eV or less at a charge of +1 and 5.38 eV or less at 0. A bound isn't a run's energy, but that of the next charge with a weakly bound carrier added.", "O₂ is taken as no richer than at 1000 K and 1 bar, and all else is at 0 K. With the Fermi level less than 0.89 eV above the valence-band top its energy is below zero, so it would form until it had pushed the Fermi level back.", "The size correction reaches 1.7 eV, so the energy at a charge of +4 is less sure. The charge +3 is stable by only 0.01 eV, which is within this method's error, so it may not be stable at all. Each charge's spin was chosen in PBEsol, at a k-point that splits degenerate levels, so a higher one may be the true one. Only its likeliest places were calculated, so a lower one may have been missed. Only the nearest neighbours are listed, so longer bonds may be left out. In such a compound of Ta, HSE06's gap may be too wide as well as too narrow, and the levels' depths err with it. The edges' error also passes into the formation energies of charged states, and of those with a shallow or localised carrier.", "The remaining notes are on the crystal's structure and ground state.", "The crystal's relaxation began in space group Cc with 18 atoms in the primitive cell, and ended within 0.03 Å of the higher symmetry of space group C2/c."]}, "run_times": {"this_property": ["Our DFT code, r²SCAN single point, 6 runs: from 8 s (18 atoms, 36 k-points) to 2.0 min (73 atoms, 1 k-point, spin-polarised, charged cell) on 4 vCPUs, summing to 4.5 min.", "Our DFT code, HSE06 single point with band energies (18 atoms, 36 k-points, bands at 3 k-points): 67 s on 16 vCPUs (AMD EPYC).", "Our DFT code, r²SCAN single point with band energies (18 atoms, 100 k-points, bands at 4 k-points): 13 s on 4 vCPUs (AMD EPYC).", "Our DFT code, r²SCAN DFPT Γ-point phonons, permittivity and Born charges with their ground state (18 atoms, 72 k-points, further k-points of its own for the field's response): 49 s on 16 vCPUs (AMD EPYC).", "pydefect, finite-size charge corrections, 19 runs: 2 to 4 s each on 4 vCPUs (AMD EPYC), summing to 52 s.", "Its runs, timed or not, include those on the perfect crystal, and any on an element, but not those behind its hull of competing phases."]}}